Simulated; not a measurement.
{"formula": "AcGa3(BO3)4", "space_group": "R32", "property": "electric field gradients and quadrupole couplings", "method": {"name": "r²SCAN", "program": "dft", "known_error": "In our tests on 74 crystals, 83 quadrupole couplings of various elements lay typically 10% from the measured ones, and within 25% four times in five, though small ones can be far off."}, "notes": ["The gradients are for atoms at rest. Vzz is the tensor's principal value of largest size. A coupling is the size of eQVzz/h, for the isotope's tabulated quadrupole moment Q (Stone, IAEA, INDC(NDS)-0833, 2021). A site's number counts its element's sites in the structure's order.", "We haven't compared a gradient at Ac with measurement, so the known error doesn't cover it.", "The values leave out spin–orbit coupling.", "The remaining notes are on the crystal's structure and ground state.", "The gap in r²SCAN is typically 20 to 30% too narrow, by our tests."], "caution": "Some of these results are doubtful; see the notes after them.", "structure": {"cell": {"a": 9.578, "c": 7.645}, "sites": [["Ga", "9d", 0.5538, 0, 0], ["Ac", "3a", 0, 0, 0], ["B", "3b", 0, 0, 0.5], ["B", "9e", 0.4413, 0, 0.5], ["O", "9e", 0.5876, 0, 0.5], ["O", "9e", 0.8545, 0, 0.5], ["O", "18f", 0.0297, 0.2206, 0.1944]], "relaxed_in": "r²SCAN", "starting_structure": "a calculated one from the Alexandria database"}, "values": {"sites": {"Ga": {"Vzz_1e21_V_per_m2": 1.43, "asymmetry": 0.3, "Vzz_axis": "at 76° to its shortest bond (to O)", "isotope": "69Ga", "quadrupole_coupling_size_MHz": 5.92, "highest_NQR_line_MHz": 3.0}, "Ac": {"Vzz_1e21_V_per_m2": -19.5, "asymmetry": 0.0}, "B1": {"Vzz_1e21_V_per_m2": 2.85, "asymmetry": 0.0, "isotope": "11B", "quadrupole_coupling_size_MHz": 2.8, "highest_NQR_line_MHz": 1.4}, "B2": {"Vzz_1e21_V_per_m2": 2.67, "asymmetry": 0.13, "isotope": "11B", "quadrupole_coupling_size_MHz": 2.62, "highest_NQR_line_MHz": 1.31}, "O1": {"Vzz_1e21_V_per_m2": -6.8, "asymmetry": 0.71, "isotope": "17O", "quadrupole_coupling_size_MHz": 4.21, "highest_NQR_line_MHz": 1.17}, "O2": {"Vzz_1e21_V_per_m2": -10.1, "asymmetry": 0.41, "isotope": "17O", "quadrupole_coupling_size_MHz": 6.28, "highest_NQR_line_MHz": 1.83}, "O3": {"Vzz_1e21_V_per_m2": 7.91, "asymmetry": 0.83, "isotope": "17O", "quadrupole_coupling_size_MHz": 4.9, "highest_NQR_line_MHz": 1.33}}}, "ground_state": {"method": "r²SCAN", "program": "dft", "energy_above_hull_meV_per_atom": 34, "magnetic_order": "none"}, "notes_on_the_results": {"notes": ["By Löwdin's projections, Ga's p orbital along the axis of Vzz holds 0.40 electrons, and the two across it 0.41 each on average. These counts move charge from anions to cations, so they compare only between sites with like neighbours, and to about 0.03 electron. In our tests an imbalance of under 0.2 electron followed the gradient poorly.", "Where the asymmetry is near 1, Vzz's sign and axis say little."]}, "run_times": {"this_property": ["r²SCAN single point with electric field gradients (20 atoms, 6×6×6 k-mesh): 48 s on 4 vCPUs (Intel Xeon).", "r²SCAN single point (20 atoms, 6×6×6 k-mesh): 59 s on 4 vCPUs (Intel Xeon).", "Together these used 7.1 vCPU-minutes."]}}